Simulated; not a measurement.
{"formula": "Na3CuSnSe4", "space_group": "P2_1/c", "property": "relaxed structure and formation energy", "method": {"name": "r²SCAN+rVV10", "program": "dft"}, "notes": ["A learned potential took the relaxation's first steps, and DFT finished it. No distortion of lower symmetry was looked for, except any that an order of spins or orbitals brings, so the crystal may be unstable against one.", "The values with spin–orbit coupling rest on a further run, with no atom moved. All the others leave it out.", "The hull is built from a list of measured and predicted phases of these elements, in the same method. Most of those were relaxed by a learned potential and then loosely by DFT, which in a few left the potential's cell as it was.", "In our tests the cohesive energies of 22 transition metals missed by 0.4 eV per atom on average, and a compound carries its elements' errors in proportion.", "A label such as Na1 counts that element's sites, in the structure's order.", "The formation energy is relative to bcc Na, fcc Cu, grey Sn and trigonal Se.", "Our list of phases has no other structure of this formula, so none was compared.", "r²SCAN+rVV10 puts Cu's and Ag's filled d levels too high, so such a compound's gap is typically 0.6 to 1.1 eV too narrow, and can close."], "structure": {"cell": {"a": 6.845, "b": 10.13, "c": 14.478, "beta": 117.68}, "sites": [["Na", "4e", 0.1005, 0.1192, 0.125], ["Na", "4e", 0.2446, 0.606, 0.0158], ["Na", "4e", 0.3172, 0.1363, 0.8767], ["Cu", "4e", 0.1159, 0.6073, 0.2103], ["Sn", "4e", 0.3914, 0.6376, 0.8044], ["Se", "4e", 0.1159, 0.6795, 0.6146], ["Se", "4e", 0.2127, 0.1011, 0.6585], ["Se", "4e", 0.2742, 0.0744, 0.358], ["Se", "4e", 0.3577, 0.6596, 0.3995]], "relaxed_in": "r²SCAN+rVV10", "before_relaxation": {"source": "a measured one from the Crystallography Open Database", "space_group": "P2_1/c", "cell": {"a": 6.805, "b": 10.226, "c": 14.659, "beta": 117.27}, "sites": [["Na", "4e", 0.115, 0.1171, 0.1238], ["Na", "4e", 0.2414, 0.6032, 0.0165], ["Na", "4e", 0.3292, 0.1399, 0.8766], ["Cu", "4e", 0.1226, 0.6013, 0.2139], ["Sn", "4e", 0.3877, 0.6385, 0.8046], ["Se", "4e", 0.1264, 0.6778, 0.6179], ["Se", "4e", 0.2167, 0.1062, 0.6588], ["Se", "4e", 0.2751, 0.0706, 0.3575], ["Se", "4e", 0.3613, 0.6613, 0.3986]]}}, "values": {"formation_energy_eV_per_atom": -0.868, "energy_above_hull_meV_per_atom": 21, "cohesive_energy_eV_per_atom": 3.29, "band_gap_eV": 1.08, "gap_is_direct": true, "least_direct_gap_eV": 1.08, "density_g_per_cm3": 4.24, "volume_Å3_per_atom": 24.69, "magnetic_order": "none", "formation_energy_with_spin_orbit_eV_per_atom": -0.866, "band_gap_with_spin_orbit_eV": 1.06, "least_direct_gap_with_spin_orbit_eV": 1.06, "dimensions_of_bonding": 3, "is_polar": false, "nearest_neighbours_Å": {"Cu–Se": 2.4, "Sn–Se": 2.53, "Na–Se": 2.92}, "neighbours": {"Na1": "5 Se at 2.92 to 3.13 Å [NaSe₅ square pyramid]", "Na2": "6 Se at 2.95 to 3.21 Å [NaSe₆ octahedron, angles 76 to 106°]", "Na3": "5 Se at 2.92 to 3.06 Å", "Cu": "4 Se at 2.40 to 2.57 Å and 1 Sn at 3.11 Å [CuSe₄ tetrahedron, angles 99 to 121°]", "Sn": "4 Se (1 at 2.53 and 3 at 2.54 Å) and 1 Cu at 3.11 Å [SnSe₄ tetrahedron, angles 104 to 116°]", "Se1, Se2, Se3 and Se4": "1 Sn at 2.53 to 2.54 Å, 1 Cu at 2.40 to 2.57 Å (Sn–Se–Cu 75 to 119°) and 4 Na at 2.92 to 3.21 Å"}, "shortest_distances_of_other_pairs_Å": {"Na–Cu": 3.27, "Na–Sn": 3.56, "Na–Na": 3.61}, "lowest_mixture_of_other_formulas": [{"formula": "Na2SnSe3", "space_group": "C2/c", "share_of_atoms": 0.533, "formation_energy_eV_per_atom": -0.949, "structure_is_by_analogy": true}, {"formula": "Na3Cu4Se4", "space_group": "Pbam", "share_of_atoms": 0.244, "formation_energy_eV_per_atom": -0.678, "structure_is_by_analogy": true}, {"formula": "Na4SnSe4", "space_group": "P-42_1c", "share_of_atoms": 0.2, "formation_energy_eV_per_atom": -1.085, "structure_is_from": "the Materials Project"}, {"formula": "Cu", "share_of_atoms": 0.022}], "energy_above_that_mixture_meV_per_atom": 21}, "measured": ["Measured at 293 K: a = 6.805 Å, b = 10.226 Å, c = 14.659 Å and β = 117.27° (European Journal of Solid State and Inorganic Chemistry 34, 1155, 1997; COD 4030896). The relaxed volume is 1.9% smaller. In the measured cell, the relaxed fractional coordinates put every atom within 0.11 Å of its measured place.", "Measured on Na3CuSnSe4 (phase not stated): band gap 2.07 eV (single crystal).", "Measured on Na3CuSnSe4 (phase not stated): density 4.148 g/cm³ (single crystal, calculated from X-ray cell).", "Measured on Na3CuSnSe4 (phase not stated): density 4.02 g/cm³ (calculated from X-ray cell, separate determination).", "Measured: volume 25.19 Å³/atom (293 K, diffraction)."], "notes_on_the_results": {"notes": ["Through its 5 Se, Na1 shares a face with 1 Na, edges with 3 Na, 1 Cu and 1 Sn, and corners with 6 Na (Na–Se–Na 93 to 143°), 3 Cu and 3 Sn. Through its 6 Se, Na2 shares a face with 1 Na, edges with 3 Na, 2 Cu and 2 Sn, and corners with 9 Na (Na–Se–Na 115 to 143°), 2 Cu and 2 Sn. Through its 5 Se, Na3 shares edges with 4 Na and 2 Cu, and corners with 7 Na (Na–Se–Na 93 to 140°), 1 Cu and 5 Sn. Through its 4 Se, Cu shares edges with 5 Na and 1 Sn, and corners with 6 Na and 2 Sn. Through its 4 Se, Sn shares edges with 3 Na and 1 Cu, and corners with 10 Na and 2 Cu.", "The relaxed crystal is itself among the listed phases, one from the Materials Project, and the Materials Project or the COD lists a sample in its space group.", "No moments survive from a start with parallel spins.", "The band gap is direct, at Γ."], "on_the_method": {"known_error": "On compounds with a large volume per atom in our tests, it missed measured formation enthalpies by 0.06 eV per atom and volumes by 1.7% on average. Its competing phases and elements may have used any of our builds. Put on one zero, their energies agreed within 0.13 meV per atom in nine of ten, but about one magnetic run in fifty ended in another state."}}, "run_times": {"relaxation_and_ground_state": ["The learned potential PET-MAD, first guess at the structure, which DFT may not use (36 atoms): 11 s on 4 vCPUs (Intel Xeon).", "r²SCAN+rVV10 single point, 3 runs (36 atoms): from 10 s (12 k-points) to 25 s (54 k-points) on 16 vCPUs, summing to 54 s.", "r²SCAN+rVV10 relaxation (36 atoms, 12 k-points, 6 steps): 26 s on 16 vCPUs (AMD EPYC).", "r²SCAN+rVV10 single point with band energies, 2 runs (36 atoms, 12 k-points): 15 s (bands at 11 k-points) and 39 s (bands at 55 k-points) on 16 vCPUs (AMD EPYC).", "r²SCAN+rVV10+SOC single point with band energies (36 atoms, 12 k-points, bands at 12 k-points): 55 s on 16 vCPUs (Intel Xeon).", "Together these used 51 vCPU-minutes."]}}